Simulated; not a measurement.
{"material": "amorphous Al₃₅Si₂₇Hf₂₃Zr₁₅ oxide", "family": "amorphous high-κ oxides", "design": {"base": "Al", "second": "Si", "second_percent": 27, "third": "Hf", "third_percent": 23, "fourth": "Zr", "fourth_percent": 15, "nitrogen": 0}, "nominal_atomic_percent": {"Al": 12.39, "Hf": 8.14, "O": 64.6, "Si": 9.56, "Zr": 5.31}, "method": "One cell of this glass, which learned potentials quenched from the melt and DFT then relaxed. One cell's values scatter about the glass's. Springs kept the hot anions from pairing. So fast a quench leaves more disorder than a real glass has, and the composition may really crystallise or unmix. VASP then calculated the cells in r²SCAN+rVV10 at one k-point, without spin. A cell counts as relaxed if no force is over 0.15 eV/Å. A learned potential proposes how the ions follow a strain or a field, and directions in which it slides are pinned. That can leave one cell's modulus a fifth too high. The moduli are Voigt's averages, an upper bound. Neighbours are counted within 1.32 times the cation's usual distance to its three nearest anions, and their means are over the cations. The mean bond length averages each kind of bond's median. The formation energy is from the elements' crystals and molecules, whose runs had their own cutoff and k-meshes, with no correction. The electrons' responses are plain r²SCAN's. The spectrum is of independent electrons on a finer mesh, with the empty bands raised by HSE06's shift. Tauc's line is fitted where α is 30,000 to 200,000 per cm, and no gap is given where it ends well below the cells' lowest transitions. The index is at 633 nm, from ε∞ in a finite field, with that spectrum's dispersion.", "check_against_measurements": {"summary": "Against measurements on dense films and bulk glasses of oxides and oxynitrides, this method's mean error, and its root-mean-square error in a change, were: density 1% low and 5% (45 cases); Young's modulus 18% low and 21% (29 cases); index 1% high and 3% (34 cases); dielectric constant κ 3% low and 37% (76 cases); Tauc gap 13% low and 23% (31 cases, and 1 with no value). Over amorphous materials of all sorts, they were 1% high and 2% for 50 bond lengths, and 1% high and 13% for 53 coordination numbers. No formation energy or thermal conductivity was compared.", "properties": {"density": {"bar": "met", "least_change_taken_as_resolved": "12%"}, "Young's modulus": {"bar": "missed, with an error in a change of 21% (23% among films), against a bar of 11% and 64% for predicting no change", "least_change_taken_as_resolved": "26%"}, "refractive index": {"bar": "missed, with an error in a change of 4.1% among films, against a bar of 3.5% and 19% for predicting no change", "least_change_taken_as_resolved": "7%"}, "dielectric constant κ": {"bar": "missed, with an error in a change of 37% (45% among films), against a bar of 15% and 90% for predicting no change", "least_change_taken_as_resolved": "57%"}, "Tauc gap": {"bar": "missed, with an error in a change of 23%, against a bar of 9% and 39% for predicting no change", "least_change_taken_as_resolved": "26%"}, "mean bond length": {"bar": "missed, with an error in a change of 2.7% among films, against a bar of 2% and 22% for predicting no change", "least_change_taken_as_resolved": "4%"}, "mean coordination number": {"bar": "missed, with an error in a change of 13% (15% among films), against a bar of 10% and 69% for predicting no change", "least_change_taken_as_resolved": "17%"}}}, "atoms_in_the_cell": {"Al": 12, "Hf": 8, "O": 62, "Si": 9, "Zr": 5}, "density_g_per_cm3": 4.796, "youngs_modulus_gpa": 123.096, "mean_coordination": 5.059, "mean_bond_length_angstrom": 1.907, "formation_energy_ev_per_atom": -3.321, "bulk_modulus_gpa": 90.72, "shear_modulus_gpa": 48.316, "failures": [], "structure_from_the_learned_potential": {"cubic_cell_side_angstrom": 10.624, "positions_angstrom": {"Al": [[5.288, 0.342, 7.179], [7.514, 5.924, 1.613], [0.451, 9.126, 8.743], [10.514, 9.058, 3.935], [10.184, 6.302, 7.767], [6.989, 2.035, 9.115], [3.659, 5.909, 9.751], [7.63, 10.109, 8.645], [9.532, 3.167, 10.355], [5.15, 8.711, 10.164], [1.104, 4.82, 5.407], [6.399, 4.38, 10.371]], "Hf": [[9.205, 6.095, 4.468], [8.732, 0.969, 2.476], [0.152, 1.231, 5.024], [7.738, 9.683, 5.11], [4.071, 2.824, 9.017], [4.657, 6.186, 2.247], [5.837, 1.898, 4.002], [3.057, 2.066, 5.866]], "O": [[9.244, 2.585, 1.349], [8.706, 6.972, 8.338], [9.556, 10.054, 8.603], [5.674, 1.975, 7.905], [3.772, 8.985, 5.883], [6.779, 1.703, 2.144], [4.645, 0.527, 2.951], [10.366, 1.967, 9.464], [0.359, 5.157, 8.751], [5.808, 9.041, 3.988], [3.423, 3.754, 7.199], [8.807, 5.357, 2.598], [2.014, 9.705, 8.213], [2.106, 0.595, 4.932], [2.61, 4.181, 9.798], [2.01, 6.394, 10.6], [0.524, 7.761, 7.68], [6.818, 0.443, 9.916], [1.322, 3.101, 5.497], [3.335, 6.469, 8.062], [3.58, 7.851, 2.715], [4.835, 0.889, 5.533], [3.197, 4.893, 2.344], [0.603, 8.948, 10.467], [6.122, 4.833, 1.472], [3.365, 9.297, 10.352], [3.813, 2.946, 4.14], [4.068, 2.59, 1.571], [9.338, 10.467, 0.892], [3.351, 1.118, 7.701], [3.581, 1.091, 10.066], [5.68, 9.485, 1.156], [4.754, 9.806, 8.528], [9.083, 8.013, 4.417], [0.127, 4.36, 0.448], [10.308, 5.597, 6.174], [10.409, 0.117, 3.331], [5.333, 5.855, 4.005], [7.559, 5.813, 5.429], [8.933, 7.868, 0.304], [5.011, 4.783, 9.325], [7.523, 0.908, 4.506], [0.423, 5.24, 3.846], [7.88, 9.644, 2.806], [7.915, 3.506, 9.704], [0.145, 1.286, 7.019], [9.65, 2.51, 3.871], [4.611, 7.058, 0.131], [9.619, 10.13, 5.51], [1.319, 8.457, 4.816], [2.313, 10.002, 2.371], [2.527, 5.829, 5.837], [5.222, 5.469, 6.499], [1.598, 2.852, 2.6], [7.481, 5.951, 10.437], [8.225, 1.341, 8.018], [6.883, 8.468, 9.41], [0.111, 8.375, 2.198], [5.708, 2.676, 10.31], [6.66, 7.337, 2.156], [6.865, 9.981, 6.969], [6.358, 3.582, 4.88]], "Si": [[3.696, 5.342, 6.928], [9.95, 9.004, 0.892], [8.0, 7.302, 9.713], [6.121, 5.135, 5.19], [3.284, 10.449, 8.995], [9.804, 1.105, 8.25], [3.149, 3.299, 2.65], [1.242, 5.038, 10.075], [6.475, 8.915, 2.498]], "Zr": [[5.222, 1.048, 0.988], [2.258, 7.996, 6.466], [10.488, 3.769, 2.526], [3.6, 9.73, 3.941], [2.241, 8.483, 1.254]]}}, "structure_relaxed_by_dft": {"cubic_cell_side_angstrom": 10.613, "positions_angstrom": {"Al": [[5.269, 0.328, 7.166], [7.497, 5.909, 1.618], [0.447, 9.112, 8.733], [10.488, 9.072, 3.961], [10.174, 6.29, 7.742], [6.976, 2.04, 9.092], [3.656, 5.909, 9.75], [7.616, 10.097, 8.639], [9.517, 3.164, 10.337], [5.145, 8.69, 10.151], [1.117, 4.823, 5.384], [6.38, 4.377, 10.359]], "Hf": [[9.208, 6.092, 4.452], [8.722, 0.979, 2.474], [0.167, 1.248, 4.998], [7.724, 9.662, 5.103], [4.047, 2.814, 9.02], [4.649, 6.185, 2.254], [5.841, 1.902, 3.992], [3.068, 2.07, 5.86]], "O": [[9.23, 2.583, 1.337], [8.698, 6.95, 8.328], [9.54, 10.04, 8.591], [5.656, 1.963, 7.897], [3.778, 8.997, 5.905], [6.776, 1.714, 2.141], [4.657, 0.52, 2.941], [10.362, 1.968, 9.445], [0.368, 5.156, 8.731], [5.813, 9.032, 3.997], [3.422, 3.749, 7.194], [8.799, 5.346, 2.594], [2.009, 9.691, 8.203], [2.115, 0.593, 4.931], [2.596, 4.163, 9.798], [2.011, 6.39, 10.595], [0.519, 7.753, 7.662], [6.81, 0.45, 9.911], [1.332, 3.103, 5.481], [3.323, 6.465, 8.062], [3.587, 7.863, 2.715], [4.832, 0.891, 5.519], [3.191, 4.885, 2.327], [0.598, 8.938, 10.458], [6.106, 4.82, 1.477], [3.354, 9.269, 10.341], [3.816, 2.938, 4.125], [4.066, 2.574, 1.558], [9.317, 10.46, 0.884], [3.348, 1.108, 7.695], [3.565, 1.08, 10.065], [5.679, 9.465, 1.153], [4.754, 9.789, 8.531], [9.055, 8.008, 4.409], [0.112, 4.362, 0.442], [10.304, 5.583, 6.153], [10.413, 0.133, 3.314], [5.317, 5.835, 4.015], [7.567, 5.803, 5.418], [8.923, 7.845, 0.311], [4.989, 4.773, 9.318], [7.521, 0.898, 4.488], [0.441, 5.247, 3.824], [7.879, 9.634, 2.799], [7.902, 3.506, 9.687], [0.15, 1.277, 6.998], [9.625, 2.519, 3.86], [4.623, 7.04, 0.14], [9.632, 10.112, 5.473], [1.325, 8.451, 4.805], [2.309, 10.016, 2.374], [2.538, 5.824, 5.825], [5.228, 5.484, 6.517], [1.59, 2.836, 2.596], [7.451, 5.943, 10.428], [8.214, 1.341, 8.004], [6.879, 8.461, 9.402], [0.102, 8.379, 2.211], [5.699, 2.674, 10.292], [6.65, 7.319, 2.171], [6.856, 9.969, 6.963], [6.341, 3.567, 4.92]], "Si": [[3.697, 5.34, 6.929], [9.929, 8.996, 0.897], [7.989, 7.287, 9.702], [6.12, 5.13, 5.205], [3.277, 10.425, 8.995], [9.794, 1.103, 8.231], [3.143, 3.285, 2.636], [1.237, 5.035, 10.067], [6.472, 8.903, 2.499]], "Zr": [[5.233, 1.038, 0.977], [2.258, 7.993, 6.464], [10.472, 3.773, 2.514], [3.598, 9.737, 3.95], [2.219, 8.489, 1.278]]}}, "run_times": ["melt and quench on the learned potential PET-MAD-S 1.6 (with VASP's single points, to correct its pressure), 6 runs (96 to 99 atoms): 6,028 to 8,224 s each on 4 vCPUs (AMD EPYC).", "r²SCAN+rVV10 relaxation in VASP, 6 runs (96 to 99 atoms): 416 to 603 s each on 16 vCPUs (AMD EPYC, Intel Xeon).", "r²SCAN response to a field in VASP, 4 runs (96 to 99 atoms): 1,099 to 1,766 s each on 16 vCPUs (AMD EPYC, Intel Xeon).", "r²SCAN+rVV10 force constants in VASP, 4 runs (96 to 99 atoms): 587 to 779 s each on 16 vCPUs (AMD EPYC).", "r²SCAN+rVV10 elastic constants in VASP, 4 runs (96 to 99 atoms): 638 to 2,287 s each on 16 vCPUs (AMD EPYC, Intel Xeon).", "HSE06 levels in VASP, 4 runs (96 to 99 atoms): 180 to 240 s each on 16 vCPUs (AMD EPYC, Intel Xeon).", "r²SCAN optical spectrum in VASP, 4 runs (96 to 99 atoms): 575 to 1,017 s each on 16 vCPUs (AMD EPYC).", "r²SCAN+rVV10 elastic constants in VASP, with no result, 2 runs: 1,057 to 1,132 s each on 16 vCPUs (AMD EPYC)."]}